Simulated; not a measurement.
{"formula": "Mg3As2", "space_group": "P-3m1", "property": "spin–orbit splittings at the band edges", "method": {"name": "r²SCAN with spin–orbit coupling", "program": "dft", "known_error": "In our tests on 11 semiconductors with no atom heavier than tellurium, r²SCAN's split-off energies were typically 5% under the measured ones (in Carrier and Wei, arXiv:cond-mat/0403409), while its gaps are usually too narrow, and its spin splittings have had only one test against measurement (Sakano et al., arXiv:1205.3005)."}, "notes": ["The bands, and so the gap, were made self-consistent with spin–orbit coupling, with no atom moved.", "The crystal has an inversion, which with time reversal keeps every level twofold, so no band's spins are split.", "The remaining notes are on the crystal's structure and ground state.", "A real form can lie above another if it is made at high pressure or temperature. DFT can also misrank two forms, as r²SCAN puts rutile above anatase, and hcp Co above bcc.", "The gap in r²SCAN is typically 20 to 30% too narrow, by our tests."], "caution": "Some of these results are doubtful; see the notes after them.", "values": {"r²SCAN_gap_without_the_coupling_eV": 1.42, "r²SCAN_gap_with_the_coupling_eV": 1.39, "valence_top_at": "Γ", "conduction_bottom_at": "K", "valence_spin_splitting_meV": 0, "valence_spin_splitting_coefficient_α_eV_Å": 0, "conduction_spin_splitting_meV": 0, "conduction_spin_splitting_coefficient_α_eV_Å": 0}, "measured": ["Measured on Mg3As2 (cubic, Ia-3): band gap 2.6 eV."], "structure": {"cell": {"a": 4.261, "c": 6.734}, "sites": [["Mg", "1a", 0, 0, 0], ["Mg", "2d", "1/3", "2/3", 0.3579], ["As", "2d", "1/3", "2/3", 0.7669]], "relaxed_in": "r²SCAN", "starting_structure": "a calculated one from the Materials Project"}, "ground_state": {"method": "r²SCAN", "program": "dft", "energy_above_hull_meV_per_atom": 31, "magnetic_order": "none"}, "notes_on_the_results": {"notes": ["Without the coupling, the valence edge at Γ has three levels within 503 meV. With it, the second pair of levels there lies 439 meV lower than the first, and the third 652 meV lower. The closest fit to one threefold level has a split-off energy of 278 meV. That doesn't count as a value, since levels so far apart may be unrelated, and fit by chance.", "Without the coupling, the conduction edge isn't a threefold level that lies clear of the other bands, so it gets no split-off energy.", "The remaining notes are on the crystal's structure and ground state.", "The crystal lies 31 meV per atom above another structure of this formula, a measured one (COD 1011347) in space group Ia-3."]}, "run_times": {"this_property": ["r²SCAN+SOC single point with band energies (5 atoms, 108 k-points, with a search for the band edges over many further k-points): 5 s on 16 vCPUs (AMD EPYC)."]}}